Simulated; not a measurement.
{"formula": "Sc6MnZn5", "space_group": "Immm", "property": "magnetic ordering temperature, exchange couplings and magnons", "method": {"name": "r²SCAN linear response, with a classical Monte Carlo", "program": "The DFT code and UppASD 6.0.2"}, "notes": ["The spins are turned slightly, with all the electrons free to relax, and the energy is mapped on E = −Σ J e·e over pairs of unit vectors, so a positive J favours parallel spins.", "The Curie–Weiss temperature is much rougher than an ordering temperature, and can have the wrong sign where couplings compete.", "A coupling's neighbours are the number of such pairs that an atom of its first site has, on average.", "An element's sites are numbered as they come in the structure.", "The remaining notes are on the crystal's structure and ground state.", "r²SCAN can give a metal moments that are too large, or that the real one lacks, and can choose the wrong order."], "caution": "Some of these results are doubtful; see the notes after them.", "values": {"curie_temperature_K": 224, "mean_field_temperature_K": 284, "curie_weiss_temperature_K": 284, "model_keeps_the_order": true, "magnon_bandwidth_meV": 77, "mean_spins_with_what_they_induce_μB": {"Mn": 2.92}, "chief_couplings": [{"pair": "Mn–Mn", "distance_Å": 4.71, "neighbours": 2, "J_meV": 17.3}, {"pair": "Mn–Mn", "distance_Å": 6.71, "neighbours": 2, "J_meV": 2.2}, {"pair": "Mn–Mn", "distance_Å": 8.2, "neighbours": 8, "J_meV": 2.6}, {"pair": "Mn–Mn", "distance_Å": 8.2, "neighbours": 4, "J_meV": 1.1}, {"pair": "Mn–Mn", "distance_Å": 10.56, "neighbours": 8, "J_meV": 0.49}, {"pair": "Mn–Mn", "distance_Å": 14.15, "neighbours": 8, "J_meV": 0.6}]}, "structure": {"cell": {"a": 4.71, "b": 6.712, "c": 14.194}, "sites": [["Sc", "4g", 0, 0.2556, 0], ["Sc", "8l", 0, 0.2475, 0.331], ["Mn", "2b", 0, 0.5, 0.5], ["Zn", "2c", 0.5, 0.5, 0], ["Zn", "4i", 0, 0, 0.1595], ["Zn", "4j", 0.5, 0, 0.3342]], "relaxed_in": "r²SCAN", "starting_structure": "a calculated one from the Alexandria database"}, "ground_state": {"method": "r²SCAN", "program": "dft", "energy_above_hull_meV_per_atom": 28, "magnetic_order": "ferromagnetic"}, "notes_on_the_results": {"notes": ["In this calculation it is a metal. The moments on Sc1 (0.15 μB) and Sc2 (0.14 μB) count as induced, and not as spins. Induced moments are by Hirshfeld's partitioning.", "All of one atom's couplings add up to: Mn +73.5 meV. The model fades them out between 12 and 24 Å, and each sum is of the faded ones, though the chief couplings are given whole.", "In the model this order is stable against every small turn, so no spiral, canting or other order lies lower.", "The magnons are from linear spin-wave theory without anisotropy, and the stiffness D of ħω = Dq² is 464 meV Å², the geometric mean of three principal values that run from 350 to 560. That is an exchange stiffness A of 2.4 pJ/m. But the long waves depend too much on distant couplings for that to be given as a value. The higher magnons would be broadened by the electrons' spin flips.", "The response is on a k-mesh of 384 points, with a smearing of 0.1 eV.", "A metal's distant couplings converge slowly. In our test on 142 metals of up to 16 atoms, by the force theorem, a k-mesh 1.5 times as fine, with the couplings faded out by 36 Å, changed the mean-field temperature by a median 1%. It changed those stiffnesses and magnon speeds that we would give as values by a median 3%, and one in ten by over 14%, and it reversed the order's stability against small turns in 9 of the metals."]}, "run_times": {"this_property": ["r²SCAN single point (12 atoms, 64 k-points, spin-polarised, light settings): 30 s on 4 vCPUs (Intel Xeon).", "r²SCAN single point with exchange couplings (12 atoms, 384 k-points, spin-polarised): 11 min on 8 vCPUs (Intel Xeon).", "UppASD, classical Heisenberg Monte Carlo temperature scan with the model's ground state and spin waves (1 spin and 121 couplings per cell, supercells of some thousands of spins): 2.8 min on 2 vCPUs (AMD EPYC).", "Together these used 96 vCPU-minutes."]}}